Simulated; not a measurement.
{"material": "amorphous Co₄₄P₂₅Fe₁₆Ta₁₅", "nominal_atomic_percent": {"Co": 44.0, "Fe": 16.0, "P": 25.0, "Ta": 15.0}, "how_its_cells_were_made": "The learned potential PET-OMat-S 1.0 cooled 4 melts of about 100 atoms (starting temperature 1900 to 2100 K) at 20 to 23 K/ps, with its pressure corrected to DFT's, to 45% of their starting temperature, and then to 300 K in a few ps. VASP, in r²SCAN at one k-point, with collinear spin from a ferromagnetic start, then relaxed each glass's atoms and volume at 0 K. So fast a quench leaves more disorder than a real glass has, and the composition may really crystallise or unmix.", "cell": "Number 3 of 4. One cell's values scatter about the glass's.", "atoms_in_the_cell": {"Co": 44, "Fe": 16, "P": 25, "Ta": 15}, "structure": {"method": "A learned potential's quench, relaxed in r²SCAN by VASP.", "cubic_cell_side_angstrom": 10.61, "positions_angstrom": {"Co": [[0.51, 10.43, 6.52], [8.47, 8.13, 8.49], [4.69, 7.98, 10.06], [9.09, 0.17, 5.02], [0.17, 3.35, 10.61], [8.1, 8.85, 1.1], [3.91, 7.8, 3.43], [5.95, 0.57, 2.41], [10.56, 6.72, 8.1], [7.26, 9.39, 6.29], [3.39, 1.37, 3.81], [4.13, 3.84, 7.32], [1.67, 10.24, 8.67], [1.57, 10.13, 0.66], [1.56, 8.15, 6.78], [10.08, 5.72, 5.9], [0.59, 4.13, 2.45], [10.56, 5.91, 0.72], [1.58, 5.35, 4.4], [3.84, 5.74, 9.38], [8.75, 5.51, 9.32], [1.76, 6.5, 2.3], [4.06, 2.77, 1.75], [7.72, 3.39, 0.24], [9.54, 2.29, 2.17], [2.33, 1.67, 10.09], [3.99, 5.5, 5.17], [4.83, 0.82, 0.01], [6.4, 8.94, 3.85], [7.67, 1.82, 8.49], [3.82, 5.23, 2.8], [7.98, 6.09, 1.19], [4.02, 0.47, 8.13], [10.41, 1.51, 8.86], [7.65, 7.03, 5.06], [6.23, 5.2, 6.15], [4.39, 3.27, 9.96], [5.58, 0.51, 5.1], [6.14, 2.62, 6.53], [9.87, 1.94, 6.5], [2.67, 3.33, 5.34], [3.96, 9.32, 1.37], [5.8, 7.55, 1.65], [0.74, 7.68, 4.32]], "Fe": [[5.22, 7.64, 5.48], [1.52, 1.93, 1.86], [10.09, 0.03, 2.28], [2.08, 9.89, 3.0], [6.79, 6.99, 9.95], [7.63, 2.11, 4.28], [0.13, 3.99, 8.0], [7.45, 4.02, 2.61], [3.65, 8.18, 7.96], [9.55, 3.61, 4.33], [9.03, 8.77, 3.6], [6.25, 7.43, 7.64], [2.34, 3.66, 8.94], [8.96, 10.46, 7.86], [5.91, 6.03, 3.59], [9.87, 9.73, 10.13]], "P": [[3.67, 6.89, 1.17], [4.08, 1.83, 6.04], [0.56, 3.75, 5.86], [7.64, 7.42, 2.82], [9.24, 7.45, 10.45], [0.35, 9.79, 4.4], [8.3, 6.3, 7.27], [3.31, 0.75, 1.6], [0.95, 5.43, 9.47], [4.58, 6.01, 7.32], [3.42, 9.8, 9.8], [7.94, 0.04, 3.1], [2.65, 7.23, 5.13], [9.28, 4.34, 1.44], [6.22, 2.56, 1.63], [7.64, 4.76, 4.58], [2.57, 3.49, 3.23], [0.04, 1.13, 0.39], [9.01, 3.31, 9.15], [4.44, 9.94, 3.56], [7.61, 1.05, 6.35], [6.06, 9.56, 0.63], [0.09, 8.87, 8.23], [5.55, 1.93, 8.72], [5.14, 9.62, 6.79]], "Ta": [[5.25, 3.35, 4.21], [1.82, 1.85, 7.29], [0.74, 1.68, 4.33], [7.97, 0.82, 0.47], [2.44, 4.54, 0.73], [1.86, 7.7, 10.04], [6.39, 4.44, 8.71], [2.88, 9.99, 5.7], [9.57, 8.31, 6.03], [5.52, 4.98, 0.89], [8.4, 3.81, 6.74], [6.53, 9.95, 8.86], [0.14, 8.28, 1.75], [9.73, 6.03, 3.41], [2.05, 5.6, 7.02]]}}, "density": {"method": "The volume that VASP's r²SCAN gave after the learned potential's quench.", "known_error": "Against 31 measured amorphous metals it was 3% high on average, and its root-mean-square error in a change was 9%.", "g_per_cm3": 9.7}}